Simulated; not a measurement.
{"material": "monolayer WSe₂ on W(111)", "family": "contacts to monolayer semiconductors", "design": {"channel": "WSe2", "contact": "W", "face": "(111)"}, "system": "monolayer WSe₂ on W(111)", "channel": "WSe₂", "contact": "W", "contact_structure": "bcc", "contact_face": "(111)", "method": "One unstrained sheet on a slab of the contact, relaxed in r²SCAN+rVV10 by our DFT code, with 0.1 eV of Gaussian smearing, from a structure that the learned potential PET-MAD had chosen and relaxed. The free sheet's HSE06 band edges, with spin–orbit shifts from r²SCAN in VASP, are placed by the electrostatic potential at the sheet's innermost atoms. The values are the cells' weighted mean.", "check_against_measurements": {"summary": "Against published spectra of 18 monolayers on clean conductors (such as those of Bruix et al.), hole barriers were 0.20 eV off (root mean square, and 0.64 at worst), and the change from one channel to another 0.13 eV off, while three monolayer transistors' electron barriers (Xing et al. and Liu et al.) were 0.16 to 0.63 eV under the calculated ones. The change from one contact to another is much less sure: in those spectra it was 0.23 eV off, no better than predicting no change (0.20), and in devices, mostly of thicker flakes that were calculated as one sheet, it was 0.34 eV off against 0.42, a gain that rests on one laboratory's series, with only 5 of 14 large calculated changes measured at half their size or more. One more measured contact gave no result, as its relaxation didn't settle. A later comparison, with one spectrum each of MoSSe, WSSe, PtTe₂, phosphorene, arsenene and PbI₂ (such as that of Sakano et al.), was worse: their hole barriers were 0.38 eV off (0.73 for phosphorene), and a change of channel 0.41 eV, against 0.73 for predicting none. Beyond those, only the dichalcogenides of Mo and W, PtSe₂, InSe and GaSe were compared. The other properties, the metallic compounds and most of the other contacts weren't.", "properties": {"electron barrier": {"bar": "missed, with an error of 0.23 eV in a change of contact in spectra, against 0.20 for predicting no change, though it met the bar in devices and, over all the spectra, for a change of channel", "least_change_taken_as_resolved": "0.45 eV"}, "hole barrier": {"bar": "missed, with an error of 0.23 eV in a change of contact in spectra, against 0.20 for predicting no change, though it met the bar in devices and, over all the spectra, for a change of channel", "least_change_taken_as_resolved": "0.45 eV"}}, "failed": {"a barrier's change between two contacts, against spectra": "an error in a change of 0.23 eV, against a bar of 0.40 and 0.20 for predicting no change, though it beat that against devices"}}, "limits": "This is an ideal, clean and static contact to an undoped sheet, unlike a metal that is evaporated straight onto one. The free sheet's edges are moved rigidly, which leaves out the contact's screening of the gap and the mixing of their states. Barriers read from transistors can be far lower. Only pure Fe, Co and Ni have spin, and no charge density wave is looked for. The sheet can shift one thin slab's work function by up to about 0.3 eV.", "caution": "Some of these results are doubtful; see the notes after them.", "definitions": "The electron barrier is the sheet's conduction edge less the Fermi level, and the hole barrier the Fermi level less its valence edge. The spacing is between the two facing planes of atoms. The work of separation parts the two without letting either relax.", "free_sheet": {"structure": "2H", "lattice_A": [3.299, 3.299], "ionisation_energy_eV": 5.229, "electron_affinity_eV": 3.48}, "values": {"electron_barrier_eV": 0.684, "hole_barrier_eV": 1.065, "work_function_of_slab_underside_eV": 4.214, "vacuum_level_change_on_adding_sheet_eV": -0.053, "rigid_work_of_separation_J_per_m2": 1.254, "spacing_between_outer_planes_A": 2.24}, "cells": [{"contact_thickness": "9 planes", "contact_strains": [0.0055, 0.0055], "area_A2": 122.51, "weight": 0.5, "values": {"electron_barrier_eV": 0.725, "hole_barrier_eV": 1.025, "work_function_of_slab_underside_eV": 4.177, "vacuum_level_change_on_adding_sheet_eV": 0.017, "rigid_work_of_separation_J_per_m2": 1.358, "spacing_between_outer_planes_A": 2.175}, "largest_force_eV_per_A": 0.028, "structure_from_learned_potential": {"cell_A": [[-3.299, 11.427, 0.0], [-8.247, -8.57, 0.0], [0.0, 0.0, 26.605]], "symbols": ["W", "Se", "Se", "W", "Se", "Se", "W", "Se", "Se", "W", "Se", "Se", "W", "Se", "Se", "W", "Se", "Se", "W", "Se", "Se", "W", "Se", "Se", "W", "Se", "Se", "W", "Se", "Se", "W", "Se", "Se", "W", "Se", "Se", "W", "Se", "Se", "W", "W", "W", "W", "W", "W", "W", "W", "W", "W", "W", "W", "W", "W", "W", "W", "W", "W", "W", "W", "W", "W", "W", "W", "W", "W", "W", "W", "W", "W", "W", "W", "W", "W", "W", "W", "W", "W", "W", "W", "W", "W", "W", "W", "W", "W", "W", "W", "W", "W", "W", "W", "W", "W", "W", "W", "W", "W", "W", "W", "W", "W", "W"], "positions_A": [[-13.841, -3.704, 17.901], [-13.861, -1.764, 19.532], [-13.909, -1.784, 16.281], [-15.55, -0.782, 17.902], [-15.568, 1.092, 19.581], [-15.52, 1.129, 16.236], [-17.208, 2.042, 17.873], [-17.208, 3.916, 19.564], [-17.108, 3.939, 16.174], [-12.196, -0.796, 17.855], [-12.212, 1.057, 19.565], [-12.286, 1.132, 16.176], [-13.883, 2.033, 17.925], [-13.885, 3.929, 19.605], [-13.884, 3.927, 16.267], [-15.53, 4.873, 17.923], [-15.501, 6.804, 19.577], [-15.497, 6.745, 16.238], [-10.59, 1.994, 17.871], [-10.588, 3.89, 19.578], [-10.644, 3.915, 16.239], [-12.246, 4.883, 17.924], [-12.235, 6.815, 19.564], [-12.262, 6.715, 16.174], [-13.859, 7.751, 17.87], [-13.857, 9.668, 19.512], [-13.916, 9.625, 16.087], [-7.279, 1.967, 17.851], [-7.284, 3.892, 19.53], [-7.282, 3.948, 16.281], [-8.976, 4.852, 17.901], [-8.971, 6.798, 19.535], [-8.927, 6.77, 16.278], [-10.638, 7.758, 17.855], [-10.625, 9.655, 19.513], [-10.555, 9.631, 16.09], [-12.237, 10.596, 17.809], [-12.226, 12.46, 19.512], [-12.243, 12.536, 16.084], [0.013, 0.022, 13.886], [-2.616, 3.676, 13.885], [-4.469, -0.428, 13.888], [-6.376, -4.486, 13.844], [-5.176, 7.358, 13.842], [-7.062, 3.252, 13.841], [-8.952, -0.814, 14.035], [-9.196, 1.749, 13.122], [-8.482, -5.985, 13.075], [-2.121, -1.498, 13.075], [-7.305, 5.85, 13.082], [-2.81, 6.262, 13.124], [-4.714, 2.179, 13.076], [-6.612, -1.89, 13.125], [-6.833, 0.68, 12.265], [-9.425, 4.353, 12.265], [-3.063, 8.842, 12.265], [-4.948, 4.761, 12.265], [-8.718, -3.401, 12.265], [-2.356, 1.088, 12.265], [-4.241, -2.993, 12.265], [-4.477, -0.408, 11.316], [-7.069, 3.265, 11.316], [-8.954, -0.816, 11.316], [-2.592, 3.673, 11.316], [-6.362, -4.489, 11.316], [0.0, 0.0, 11.316], [-5.184, 7.346, 11.316], [-2.121, -1.496, 10.409], [-4.712, 2.177, 10.409], [-6.598, -1.904, 10.409], [-8.482, -5.986, 10.409], [-7.304, 5.85, 10.409], [-9.189, 1.768, 10.409], [-2.828, 6.258, 10.409], [-3.063, 8.842, 9.488], [-2.356, 1.088, 9.488], [-4.241, -2.993, 9.488], [-9.425, 4.353, 9.488], [-4.948, 4.761, 9.488], [-6.833, 0.68, 9.488], [-8.718, -3.401, 9.488], [-8.954, -0.816, 8.519], [0.0, 0.0, 8.519], [-5.184, 7.346, 8.519], [-7.069, 3.265, 8.519], [-2.592, 3.673, 8.519], [-4.477, -0.408, 8.519], [-6.362, -4.489, 8.519], [-6.598, -1.904, 7.727], [-9.189, 1.768, 7.727], [-2.828, 6.258, 7.727], [-4.712, 2.177, 7.727], [-8.482, -5.986, 7.727], [-2.121, -1.496, 7.727], [-7.304, 5.85, 7.727], [-4.241, -2.993, 7.0], [-6.833, 0.68, 7.0], [-8.718, -3.401, 7.0], [-2.356, 1.088, 7.0], [-9.425, 4.353, 7.0], [-3.063, 8.842, 7.0], [-4.948, 4.761, 7.0]]}, "structure_after_dft": {"cell_A": [[-3.299, 11.427, 0.0], [-8.247, -8.57, 0.0], [0.0, 0.0, 26.605]], "symbols": ["W", "Se", "Se", "W", "Se", "Se", "W", "Se", "Se", "W", "Se", "Se", "W", "Se", "Se", "W", "Se", "Se", "W", "Se", "Se", "W", "Se", "Se", "W", "Se", "Se", "W", "Se", "Se", "W", "Se", "Se", "W", "Se", "Se", "W", "Se", "Se", "W", "W", "W", "W", "W", "W", "W", "W", "W", "W", "W", "W", "W", "W", "W", "W", "W", "W", "W", "W", "W", "W", "W", "W", "W", "W", "W", "W", "W", "W", "W", "W", "W", "W", "W", "W", "W", "W", "W", "W", "W", "W", "W", "W", "W", "W", "W", "W", "W", "W", "W", "W", "W", "W", "W", "W", "W", "W", "W", "W", "W", "W", "W"], "positions_A": [[-13.87, -3.689, 17.866], [-13.847, -1.742, 19.483], [-13.921, -1.786, 16.235], [-15.549, -0.787, 17.866], [-15.578, 1.123, 19.496], [-15.536, 1.13, 16.189], [-17.26, 2.058, 17.816], [-17.215, 3.935, 19.491], [-17.113, 3.96, 16.04], [-12.175, -0.774, 17.777], [-12.23, 1.074, 19.491], [-12.304, 1.149, 16.04], [-13.877, 2.069, 17.857], [-13.897, 3.943, 19.548], [-13.897, 3.942, 16.164], [-15.53, 4.861, 17.857], [-15.498, 6.809, 19.495], [-15.515, 6.769, 16.19], [-10.579, 1.97, 17.815], [-10.614, 3.896, 19.495], [-10.641, 3.93, 16.19], [-12.285, 4.899, 17.857], [-12.246, 6.82, 19.491], [-12.274, 6.718, 16.038], [-13.847, 7.801, 17.814], [-13.863, 9.698, 19.449], [-13.975, 9.587, 15.919], [-7.296, 1.955, 17.777], [-7.3, 3.886, 19.483], [-7.3, 3.972, 16.234], [-8.974, 4.879, 17.866], [-8.998, 6.828, 19.484], [-8.923, 6.786, 16.233], [-10.672, 7.788, 17.777], [-10.652, 9.664, 19.446], [-10.503, 9.626, 15.925], [-12.25, 10.611, 17.767], [-12.227, 12.464, 19.449], [-12.269, 12.617, 15.918], [0.004, 0.008, 13.922], [-2.601, 3.673, 13.922], [-4.472, -0.416, 13.922], [-6.366, -4.512, 13.848], [-5.201, 7.361, 13.847], [-7.047, 3.272, 13.847], [-8.952, -0.817, 14.179], [-9.188, 1.741, 13.21], [-8.484, -5.998, 13.136], [-2.131, -1.49, 13.135], [-7.304, 5.85, 13.13], [-2.804, 6.273, 13.21], [-4.702, 2.182, 13.136], [-6.622, -1.892, 13.21], [-6.833, 0.68, 12.332], [-9.425, 4.353, 12.332], [-3.063, 8.842, 12.332], [-4.948, 4.761, 12.332], [-8.718, -3.401, 12.332], [-2.356, 1.088, 12.332], [-4.241, -2.993, 12.332], [-4.477, -0.408, 11.347], [-7.069, 3.265, 11.347], [-8.954, -0.816, 11.347], [-2.592, 3.673, 11.347], [-6.362, -4.489, 11.347], [0.0, 0.0, 11.347], [-5.184, 7.346, 11.347], [-2.121, -1.496, 10.444], [-4.712, 2.177, 10.444], [-6.598, -1.904, 10.444], [-8.482, -5.986, 10.444], [-7.304, 5.85, 10.444], [-9.189, 1.768, 10.444], [-2.828, 6.258, 10.444], [-3.063, 8.842, 9.565], [-2.356, 1.088, 9.565], [-4.241, -2.993, 9.565], [-9.425, 4.353, 9.565], [-4.948, 4.761, 9.565], [-6.833, 0.68, 9.565], [-8.718, -3.401, 9.565], [-8.954, -0.816, 8.518], [0.0, 0.0, 8.518], [-5.184, 7.346, 8.518], [-7.069, 3.265, 8.518], [-2.592, 3.673, 8.518], [-4.477, -0.408, 8.518], [-6.362, -4.489, 8.518], [-6.598, -1.904, 7.806], [-9.189, 1.768, 7.806], [-2.828, 6.258, 7.806], [-4.712, 2.177, 7.806], [-8.482, -5.986, 7.806], [-2.121, -1.496, 7.806], [-7.304, 5.85, 7.806], [-4.241, -2.993, 7.089], [-6.833, 0.68, 7.089], [-8.718, -3.401, 7.089], [-2.356, 1.088, 7.089], [-9.425, 4.353, 7.089], [-3.063, 8.842, 7.089], [-4.948, 4.761, 7.089]]}}, {"contact_thickness": "10 planes", "contact_strains": [0.0055, 0.0055], "area_A2": 122.51, "weight": 0.5, "values": {"electron_barrier_eV": 0.643, "hole_barrier_eV": 1.106, "work_function_of_slab_underside_eV": 4.251, "vacuum_level_change_on_adding_sheet_eV": -0.123, "rigid_work_of_separation_J_per_m2": 1.149, "spacing_between_outer_planes_A": 2.305}, "largest_force_eV_per_A": 0.005, "structure_from_learned_potential": {"cell_A": [[-3.299, 11.427, 0.0], [-8.247, -8.57, 0.0], [0.0, 0.0, 27.499]], "symbols": ["W", "Se", "Se", "W", "Se", "Se", "W", "Se", "Se", "W", "Se", "Se", "W", "Se", "Se", "W", "Se", "Se", "W", "Se", "Se", "W", "Se", "Se", "W", "Se", "Se", "W", "Se", "Se", "W", "Se", "Se", "W", "Se", "Se", "W", "Se", "Se", "W", "W", "W", "W", "W", "W", "W", "W", "W", "W", "W", "W", "W", "W", "W", "W", "W", "W", "W", "W", "W", "W", "W", "W", "W", "W", "W", "W", "W", "W", "W", "W", "W", "W", "W", "W", "W", "W", "W", "W", "W", "W", "W", "W", "W", "W", "W", "W", "W", "W", "W", "W", "W", "W", "W", "W", "W", "W", "W", "W", "W", "W", "W", "W", "W", "W", "W", "W", "W", "W"], "positions_A": [[-11.041, -6.184, 18.743], [-11.045, -4.262, 20.424], [-11.042, -4.201, 17.174], [-12.736, -3.299, 18.795], [-12.731, -1.355, 20.431], [-12.686, -1.383, 17.17], [-14.395, -0.396, 18.749], [-14.384, 1.502, 20.406], [-14.316, 1.477, 16.986], [-9.355, -3.287, 18.796], [-9.375, -1.347, 20.428], [-9.422, -1.369, 17.177], [-11.064, -0.366, 18.798], [-11.082, 1.51, 20.475], [-11.032, 1.544, 17.13], [-12.721, 2.46, 18.765], [-12.723, 4.334, 20.456], [-12.622, 4.359, 17.065], [-7.71, -0.379, 18.75], [-7.725, 1.475, 20.458], [-7.8, 1.548, 17.07], [-9.397, 2.449, 18.819], [-9.399, 4.346, 20.499], [-9.397, 4.345, 17.161], [-11.044, 5.29, 18.817], [-11.015, 7.22, 20.472], [-11.011, 7.164, 17.134], [-4.452, -0.413, 18.703], [-4.441, 1.452, 20.404], [-4.459, 1.526, 16.976], [-6.104, 2.413, 18.764], [-6.101, 4.307, 20.471], [-6.158, 4.334, 17.132], [-7.759, 5.3, 18.818], [-7.747, 7.231, 20.459], [-7.773, 7.133, 17.069], [-9.372, 8.168, 18.766], [-9.37, 10.086, 20.406], [-9.429, 10.041, 16.986], [0.008, -0.017, 14.779], [-2.584, 3.654, 14.736], [-4.476, -0.405, 14.915], [-6.383, -4.487, 14.775], [-5.204, 7.352, 14.737], [-7.057, 3.286, 14.777], [-8.942, -0.8, 14.735], [-9.19, 1.767, 13.968], [-8.484, -5.984, 13.97], [-2.133, -1.483, 14.017], [-7.304, 5.851, 13.968], [-2.828, 6.258, 13.979], [-4.719, 2.159, 14.014], [-6.581, -1.901, 14.015], [-6.833, 0.68, 13.161], [-9.425, 4.353, 13.161], [-3.063, 8.842, 13.161], [-4.948, 4.761, 13.161], [-8.718, -3.401, 13.161], [-2.356, 1.088, 13.161], [-4.241, -2.993, 13.161], [-4.477, -0.408, 12.228], [-7.069, 3.265, 12.228], [-8.954, -0.816, 12.228], [-2.592, 3.673, 12.228], [-6.362, -4.489, 12.228], [0.0, 0.0, 12.228], [-5.184, 7.346, 12.228], [-2.121, -1.496, 11.306], [-4.712, 2.177, 11.306], [-6.598, -1.904, 11.306], [-8.482, -5.986, 11.306], [-7.304, 5.85, 11.306], [-9.189, 1.768, 11.306], [-2.828, 6.258, 11.306], [-3.063, 8.842, 10.394], [-2.356, 1.088, 10.394], [-4.241, -2.993, 10.394], [-9.425, 4.353, 10.394], [-4.948, 4.761, 10.394], [-6.833, 0.68, 10.394], [-8.718, -3.401, 10.394], [-8.954, -0.816, 9.48], [0.0, 0.0, 9.48], [-5.184, 7.346, 9.48], [-7.069, 3.265, 9.48], [-2.592, 3.673, 9.48], [-4.477, -0.408, 9.48], [-6.362, -4.489, 9.48], [-6.598, -1.904, 8.494], [-9.189, 1.768, 8.494], [-2.828, 6.258, 8.494], [-4.712, 2.177, 8.494], [-8.482, -5.986, 8.494], [-2.121, -1.496, 8.494], [-7.304, 5.85, 8.494], [-4.241, -2.993, 7.718], [-6.833, 0.68, 7.718], [-8.718, -3.401, 7.718], [-2.356, 1.088, 7.718], [-9.425, 4.353, 7.718], [-3.063, 8.842, 7.718], [-4.948, 4.761, 7.718], [-5.184, 7.346, 7.0], [-4.477, -0.408, 7.0], [-6.362, -4.489, 7.0], [-3.299, 11.427, 7.0], [-7.069, 3.265, 7.0], [-8.954, -0.816, 7.0], [-2.592, 3.673, 7.0]]}, "structure_after_dft": {"cell_A": [[-3.299, 11.427, 0.0], [-8.247, -8.57, 0.0], [0.0, 0.0, 27.499]], "symbols": ["W", "Se", "Se", "W", "Se", "Se", "W", "Se", "Se", "W", "Se", "Se", "W", "Se", "Se", "W", "Se", "Se", "W", "Se", "Se", "W", "Se", "Se", "W", "Se", "Se", "W", "Se", "Se", "W", "Se", "Se", "W", "Se", "Se", "W", "Se", "Se", "W", "W", "W", "W", "W", "W", "W", "W", "W", "W", "W", "W", "W", "W", "W", "W", "W", "W", "W", "W", "W", "W", "W", "W", "W", "W", "W", "W", "W", "W", "W", "W", "W", "W", "W", "W", "W", "W", "W", "W", "W", "W", "W", "W", "W", "W", "W", "W", "W", "W", "W", "W", "W", "W", "W", "W", "W", "W", "W", "W", "W", "W", "W", "W", "W", "W", "W", "W", "W", "W"], "positions_A": [[-11.032, -6.181, 18.738], [-11.05, -4.245, 20.4], [-11.054, -4.209, 17.121], [-12.726, -3.282, 18.765], [-12.722, -1.349, 20.4], [-12.69, -1.362, 17.118], [-14.407, -0.396, 18.739], [-14.371, 1.484, 20.429], [-14.332, 1.502, 17.014], [-9.374, -3.281, 18.766], [-9.378, -1.347, 20.4], [-9.404, -1.37, 17.121], [-11.051, -0.378, 18.765], [-11.064, 1.51, 20.435], [-11.047, 1.551, 17.092], [-12.732, 2.464, 18.781], [-12.706, 4.35, 20.448], [-12.626, 4.348, 17.023], [-7.709, -0.365, 18.739], [-7.746, 1.49, 20.449], [-7.784, 1.561, 17.024], [-9.385, 2.474, 18.797], [-9.399, 4.352, 20.484], [-9.399, 4.352, 17.102], [-11.034, 5.278, 18.797], [-11.028, 7.215, 20.433], [-11.004, 7.181, 17.095], [-4.451, -0.409, 18.766], [-4.431, 1.48, 20.429], [-4.468, 1.506, 17.013], [-6.1, 2.409, 18.781], [-6.106, 4.332, 20.434], [-6.151, 4.324, 17.093], [-7.78, 5.305, 18.797], [-7.748, 7.216, 20.449], [-7.788, 7.146, 17.021], [-9.366, 8.181, 18.778], [-9.397, 10.09, 20.428], [-9.403, 10.05, 17.013], [-0.01, -0.017, 14.781], [-2.569, 3.656, 14.704], [-4.477, -0.408, 14.865], [-6.37, -4.471, 14.778], [-5.209, 7.334, 14.707], [-7.048, 3.263, 14.781], [-8.951, -0.787, 14.703], [-9.192, 1.781, 13.976], [-8.471, -5.989, 13.978], [-2.134, -1.489, 14.015], [-7.313, 5.841, 13.976], [-2.828, 6.258, 13.981], [-4.712, 2.161, 14.013], [-6.584, -1.897, 14.013], [-6.833, 0.68, 13.215], [-9.425, 4.353, 13.215], [-3.063, 8.842, 13.215], [-4.948, 4.761, 13.215], [-8.718, -3.401, 13.215], [-2.356, 1.088, 13.215], [-4.241, -2.993, 13.215], [-4.477, -0.408, 12.202], [-7.069, 3.265, 12.202], [-8.954, -0.816, 12.202], [-2.592, 3.673, 12.202], [-6.362, -4.489, 12.202], [0.0, 0.0, 12.202], [-5.184, 7.346, 12.202], [-2.121, -1.496, 11.344], [-4.712, 2.177, 11.344], [-6.598, -1.904, 11.344], [-8.482, -5.986, 11.344], [-7.304, 5.85, 11.344], [-9.189, 1.768, 11.344], [-2.828, 6.258, 11.344], [-3.063, 8.842, 10.374], [-2.356, 1.088, 10.374], [-4.241, -2.993, 10.374], [-9.425, 4.353, 10.374], [-4.948, 4.761, 10.374], [-6.833, 0.68, 10.374], [-8.718, -3.401, 10.374], [-8.954, -0.816, 9.514], [0.0, 0.0, 9.514], [-5.184, 7.346, 9.514], [-7.069, 3.265, 9.514], [-2.592, 3.673, 9.514], [-4.477, -0.408, 9.514], [-6.362, -4.489, 9.514], [-6.598, -1.904, 8.446], [-9.189, 1.768, 8.446], [-2.828, 6.258, 8.446], [-4.712, 2.177, 8.446], [-8.482, -5.986, 8.446], [-2.121, -1.496, 8.446], [-7.304, 5.85, 8.446], [-4.241, -2.993, 7.758], [-6.833, 0.68, 7.758], [-8.718, -3.401, 7.758], [-2.356, 1.088, 7.758], [-9.425, 4.353, 7.758], [-3.063, 8.842, 7.758], [-4.948, 4.761, 7.758], [-5.184, 7.346, 7.034], [-4.477, -0.408, 7.034], [-6.362, -4.489, 7.034], [-3.299, 11.427, 7.034], [-7.069, 3.265, 7.034], [-8.954, -0.816, 7.034], [-2.592, 3.673, 7.034]]}}], "notes_on_the_results": {"notes": ["the sheet is chemically bound, by over 1 J/m², so mixed states may lie in its gap, and the barriers only say where the free sheet's edges would lie"]}, "run_times": ["starting structure from the learned potential PET-MAD, 2 runs (102 to 109 atoms): 64 to 96 s each on 16 vCPUs (AMD EPYC).", "r²SCAN+rVV10 relaxation in our DFT code, 2 runs (102 to 109 atoms): 502 to 1,595 s each on 60 vCPUs (AMD EPYC).", "r²SCAN+rVV10 single point in our DFT code, 2 runs (102 to 109 atoms): 228 to 252 s each on 60 vCPUs (AMD EPYC).", "r²SCAN+rVV10 single points on the whole and its two parts in our DFT code (102 atoms): 210 s on 60 vCPUs (AMD EPYC).", "r²SCAN+rVV10 single points on the whole and its two parts in our DFT code (109 atoms): 304 s on 60 vCPUs (AMD EPYC)."]}